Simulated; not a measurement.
{"formula": "V2WO6", "space_group": "P4_2/mnm", "property": "barrier to an ion's migration", "of": {"ion": "O", "charge": -2, "mechanism": "vacancy", "path": "the easiest that leads in all three directions"}, "method": {"name": "r²SCAN+U (U = 1 eV on V and 3 eV on W) in a supercell, on paths from nudged elastic bands in the learned potential PET-OMat", "program": "The DFT code, with UPET 0.3.1 and ASE 3.30 for the paths", "known_error": "For doubly charged ions in magnets we have compared only two barriers with measurements, and r²SCAN+U was within the measured range for Co in CoO, and 0.4 eV above it for Ni in NiO, where half of that came from a saddle that ended in a higher electronic state."}, "notes": ["Those differ slightly, which adds to the error of any difference between the runs, and can by itself fail a check.", "The barrier is the least energy, above the lowest form of one isolated vacancy, at which the hops that were found join into one network in three directions. The energy to make the vacancy, its binding to other defects, and zero-point motion are left out.", "The supercell has 72 atoms and repeats every 9.3 Å, with the crystal's lattice held. The vacancy is made by removing O²⁻, against a uniform background charge, so no polaron goes with it.", "The potential's own figures and the size corrections come from structures that the learned potential PET-OMat relaxed and DFT didn't. The potential was trained on PBE, and has no notion of charge.", "Each energy has its own size correction, for the strain between the defect and its periodic copies, which the potential finds in a cell of 288 atoms. By a sum over point charges, the charge's interaction with its copies makes the barrier too high by about 0.6 eV divided by the static permittivity, which wasn't calculated.", "To the potential this lattice is squeezed, with a mean pressure of 12.2 GPa, which can shift its own values. PET-OMat learned the oxides and fluorides of V and W with a Hubbard U. PET-OMat takes no spins as input, and learned mostly from parallel ones.", "An element's sites are numbered in the order in which the structure lists them.", "The search follows a limited number of forms and hops, and can miss a lower path.", "Fixed settings of the search for hops, unless a run says otherwise: BFGS relaxes the defect's forms to 0.015 eV/Å or for 150 steps, whichever comes first. Each hop is first relaxed halfway along, in up to 5 of the roomiest ways past the atoms in between. Only hops that may bear on a barrier, and a few more, get a band, by one of those ways. Another way gets one only if its middle lies below that band's top, so a lower way can be missed. A band starts with 5 to 9 images between its ends, and has springs of 1 eV/Å² and the improved tangent. FIRE moves it to 0.3 eV/Å or for 25 steps, and then, with its top image climbing and looser limits for the others, to 0.04 eV/Å or for 80 steps. A band that passes a resting place is split there. A top image that hasn't settled is then moved on its own, by BFGS. A hop is given up if its ends relax to other places, if over 0.12 eV/Å is left on its top image, or if an atom jumps over 2.2 Å between images. In a larger cell BFGS relaxes each form and saddle to 0.01 eV/Å or for 110 steps, with a saddle kept from moving along its band. Any band still running 120 minutes into the search is stopped, and so is any relaxation at 180 minutes.", "Fixed settings of DFT's correction of a hop: it takes up to 10 quasi-Newton steps, which start from the potential's force constants and move no atom over 0.2 Å. They end once the next is predicted to change the energy by under 0.02 eV, or 0.06 after the last that is allowed, and that change is added. A saddle whose first forces reach 0.15 eV/Å (rms) is also tested by a step off it, if any step is left.", "The values leave out spin–orbit coupling.", "The remaining notes are on the crystal's structure and ground state.", "In our tests on oxides, the gap in r²SCAN with a U missed measured ones by 0.5 eV on average, and was about as often too wide as too narrow.", "r²SCAN+U can choose the wrong magnetic order, or give one to a crystal that really has none."], "values": {"barrier_in_all_three_directions_eV": 1.43, "hops_calculated_in_DFT": [{"between": "O2 and O2", "length_Å": 2.87, "saddle_above_the_lowest_form_eV": 1.43}], "energy_above_the_lowest_form_eV": {"O1": 0.0, "O2": 0.23}, "neighbours_of_the_moving_ion": {"at_the_limiting_saddle": "1 V at 1.70 Å, 1 more V at 2.17 Å and 5 O at 2.49 to 2.79 Å", "nearest_other_atom_there": "W at 2.69 Å", "nearest_V_there_had_they_not_moved": "1.55 Å", "nearest_V_when_it_is_on_its_lattice_site": "2 at 1.98 to 2.03 Å"}, "size_correction_in_the_barrier_eV": 0.03, "by_the_learned_potential_alone": {"barrier_in_all_three_directions_eV": 1.65, "energies_along_the_limiting_hop_without_size_correction_eV": [0.08, 0.33, 1.22, 1.62, 1.16, 0.34, 0.1], "limiting_hop_bows_by_Å": 0.2}}, "structure": {"cell": {"a": 4.627, "c": 8.963}, "sites": [["V", "4e", 0, 0, 0.3345], ["W", "2a", 0, 0, 0], ["O", "4f", 0.2924, 0.2924, 0], ["O", "8j", 0.3025, 0.3025, 0.3408]], "relaxed_in": "r²SCAN+U (U = 1 eV on V and 3 eV on W)", "starting_structure": "a measured one from the Crystallography Open Database"}, "ground_state": {"method": "r²SCAN+U", "program": "dft", "energy_above_hull_meV_per_atom": 0, "magnetic_order": "antiferromagnetic"}, "notes_on_the_results": {"notes": ["As the potential relaxes it, without DFT, the vacancy is lowest at O1. It is 0.13 eV higher at O2.", "The path also needs 1 other kind of hop, with a lower saddle, which this calculation left to the potential.", "The supercell's net moment is 0.0 μB with the vacancy at rest, and 0.0 at the saddle. Each was started from one pattern of spins, and other states of the spins or orbitals, which weren't searched, could shift the barrier.", "On the potential's vacancy and saddle, r²SCAN+U found forces of 0.55 eV/Å (rms). Relaxing them in r²SCAN+U moved atoms by up to 0.20 Å. That took 1 step for the vacancy and 3 steps for the saddle.", "Of 13 candidate hops, the potential has a finished band for 9. With no correction for the cell's size, it has the limiting hop's top at 1.62 eV. The lowest hops that this calculation left to the potential are one from O1 to O2, of 2.71 Å, with its top at 1.00 eV; one from O1 to O2, of 2.79 Å, at 1.42 eV; one from O2 to O2, of 2.58 Å along ⟨110⟩, at 1.74 eV. Those with no finished band include one from O2 to O2, of 3.34 Å in the ab plane, whose roughly relaxed middle lies at 3.19 eV.", "No barrier is given for the easiest path, since DFT didn't settle the saddle in 10 steps from the learned potential's structure.", "In the supercell the potential has 1.42 eV for the saddle that limits its own easiest path, and on the same structures, with no atom moved, a second potential, MACE-MPA-0, has 1.09 eV."]}, "run_times": {"this_property": ["The learned potential PET-OMat, relaxations and nudged elastic bands for a vacancy's hops, then single points of the smaller cell in MACE-MPA-0 (71 atoms, at least 9 paths, minima and saddles relaxed again with 287 atoms): 12 min on 16 vCPUs (AMD EPYC).", "The learned potential PET-OMat, finite-difference Hessian to precondition DFT's steps, 3 runs (71 atoms): 38 to 62 s each on 4 vCPUs (AMD EPYC), summing to 2.3 min.", "r²SCAN+U single point, 10 runs (71 atoms, 9 k-points, spin-polarised, charged cell): 45 to 69 s each on 16 vCPUs (AMD EPYC), summing to 9.2 min.", "r²SCAN+U single point (71 atoms, 9 k-points, spin-polarised, charged cell): 2.5 min on 16 vCPUs (AMD EPYC).", "Together these used 6.3 vCPU-hours."]}}